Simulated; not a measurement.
{"formula": "Er3BeCrS7", "space_group": "P6_3", "property": "effective masses", "method": {"name": "r²SCAN without spin–orbit coupling or phonons, as the bare bands' conductivity masses, averaged over each edge's carriers at 300 K", "program": "Our DFT code and BoltzTraP2 26.3.1", "known_error": "We have no test on magnets or on bands as narrow as its electrons', whose masses depend strongly on the functional, and whose real carriers often hop as small polarons."}, "notes": ["A carrier's mass is the harmonic mean over directions.", "The distance to the next band is the least at one k-point, among the states within 0.1 eV of the edge.", "Real 4f levels, which are left out, can lie within the gap, and then take the place of a band edge.", "The moments are held in their order, which a real crystal may have lost at 300 K. Another order, even of nearly the same energy, can halve or double a heavy mass.", "Coordinates of k are in the reciprocal axes of the conventional cell.", "The remaining notes are on the crystal's structure and ground state.", "Er is calculated as trivalent, with its 4f electrons held in the core, so their moment and levels are left out. Its PAW file is pslibrary's, regenerated with an added f projector that was set by agreement with VASP.", "r²SCAN can choose the wrong magnetic order, or give one to a crystal that really has none."], "caution": "The crystal's structure or ground state is in some doubt; see the notes after the results.", "values": {"electron_mass_mₑ": 3.1, "electron_masses_by_direction_mₑ": {"in the ab plane": 9.7, "along c": 1.3}, "electron_density_of_states_mass_mₑ": 4.9, "effective_density_of_conduction_states_at_300_K_per_cm3": 2.7e+20, "conduction_bottom_at": "near k = (0, 0, 0.05)", "distance_to_the_next_conduction_band_of_its_spin_eV": 0.0, "hole_mass_mₑ": 0.93, "hole_masses_by_direction_mₑ": {"in the ab plane": 1.1, "along c": 0.71}, "hole_density_of_states_mass_mₑ": 1.7, "effective_density_of_valence_states_at_300_K_per_cm3": 5.5e+19, "valence_top_at": "near k = (0, 0, 0.05)", "distance_to_the_next_valence_band_of_its_spin_eV": 0.0}, "structure": {"cell": {"a": 9.484, "c": 5.999}, "sites": [["Er", "6c", 0.1549, 0.3958, 0], ["Be", "2b", "1/3", "2/3", 0.4129], ["Cr", "2a", 0, 0, 0.3344], ["S", "2b", "1/3", "2/3", 0.764], ["S", "6c", 0.099, 0.2291, 0.5907], ["S", "6c", 0.0999, 0.5791, 0.2767]], "relaxed_in": "r²SCAN", "starting_structure": "a calculated one from the Materials Project"}, "ground_state": {"method": "r²SCAN", "program": "our DFT code", "energy_above_hull_meV_per_atom": 55, "magnetic_order_without_4f_moments": "antiferromagnetic"}, "notes_on_the_results": {"notes": ["The remaining notes are on the crystal's structure and ground state.", "Without a U, the gap in r²SCAN of a compound with moments on an open d shell can be several times too narrow."]}, "run_times": {"this_property": ["Our DFT code, r²SCAN single point with band energies, 7 runs (24 atoms, 112 k-points, spin-polarised): from 30 s (bands at 1 k-point) to 2.5 min (bands at 320 k-points) on 16 vCPUs (AMD EPYC), summing to 11 min.", "BoltzTraP2, band interpolation and Boltzmann transport (24 atoms, 10 bands, 467 irreducible k-points): 31 s on 4 vCPUs (AMD EPYC).", "Together these used 2.9 vCPU-hours."]}}